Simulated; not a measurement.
{"formula": "Ta8Nb2Al", "space_group": "P-1", "property": "optical response and colour of a metal", "method": {"name": "r²SCAN", "program": "dft", "known_error": "In our tests on 21 metals, its reflectance near 633 nm missed the measured one by 4 percentage points in the median, but by 19 to 28 in copper, TiN and AuAl₂, and in an earlier test by 38 in VN."}, "notes": ["The spectrum is that of independent particles, without local fields or spin–orbit coupling. The free electrons' damping isn't calculated, but taken as 0.1 eV. The transitions between bands are smeared by 0.1 eV, and their lifetimes, which would smooth peaks and dips, are left out.", "A reflectance is a flat surface's at normal incidence, and the colour is that of its mirror reflection in daylight. They and ε are means over polarisations. The film is free-standing and has that mean ε, and the sunlight is AM1.5G. The sphere is far smaller than the wavelength, and a value for a range is a mean over photon energy.", "The lowest plasmon is taken as the first energy at which ε₁ rises through zero with an ε₂ under 2, or under 5 if that zero is sharp. The strongest peak of energy loss can lie far higher. Over 8 eV ε₁ often grazes zero, so the plasmon can be many eV wide, and another zero could have counted. Its energy hasn't been tested against measurement."], "structure": {"cell": {"a": 2.851, "b": 7.167, "c": 9.749, "alpha": 92.11, "beta": 95.99, "gamma": 97.58}, "sites": [["Ta", "2i", 0.1754, 0.6358, 0.9099], ["Ta", "2i", 0.2576, 0.4519, 0.3637], ["Ta", "2i", 0.3549, 0.2725, 0.8185], ["Ta", "2i", 0.4503, 0.0916, 0.273], ["Nb", "2i", 0.0823, 0.8164, 0.4521], ["Al", "1a", 0, 0, 0]], "relaxed_in": "r²SCAN", "starting_structure": "a calculated one from the Alexandria database"}, "values": {"unscreened_plasma_energy_of_free_electrons_eV": 4.03, "least_unscreened_plasma_energy_over_polarisations_eV": 3.61, "polarisation_of_plasmon_and_onset": "in the direction in which the crystal conducts best", "lowest_plasmon_eV": 21.09, "interband_onset_eV": null, "reflectance_percent": {"450 nm": 48, "550 nm": 54, "633 nm": 61, "650 nm": 62}, "permittivity_at_633_nm": {"ε1": -6.9, "ε2": 18}, "interband_ε2": {"0.5 eV": 159, "0.75 eV": 72, "1 eV": 44, "1.25 eV": 32, "1.5 eV": 24, "2 eV": 17, "3 eV": 15, "5 eV": 15}, "plasmonic_quality_−ε1/ε2_at_633_nm": 0.39, "colour_CIELAB": {"L*": 79, "a*": 3, "b*": 7, "C*": 7}, "sunlight_absorbed_by_an_opaque_piece_percent": 34, "daylight_through_a_10_nm_film_percent": 27, "width_of_hyperbolic_range_eV": 0.0, "absorption_of_a_small_sphere_in_water_um2_per_um3": {"400 to 700 nm": 16, "700 to 1350 nm": 3.9}, "mean_interband_ε2_from_800_to_2500_nm": 56}, "ground_state": {"method": "r²SCAN", "program": "dft", "energy_above_hull_meV_per_atom": 56, "magnetic_order": "none"}, "notes_on_the_results": {"notes": ["The free electrons' plasma energy is 4.03 eV (4.3 at 32° from a, 4.2 at 40° from b and 3.6 at 6° from c). The plasmon is given for light polarised in the direction in which the crystal conducts best. That polarisation's ε₁ first rises through zero at 2.42 eV, but with an ε₂ of 16 that is too damped to count as a plasmon. The lowest zero that is sharp, or has little loss, is the plasmon at 21.09 eV.", "For light polarised in the direction in which the crystal conducts best, the ε₂ of the transitions between bands is already over 1 at 0.3 eV, the lowest energy that is looked at, so no onset is given. A clear window, in which it stays under 1 just above the plasmon, is looked for only where the plasmon lies under 5 eV.", "At 633 nm, depending on the polarisation, the reflectance runs from 58 to 63%, a contrast of 5 points.", "The absorption of a small sphere of it in water has no strong, clear peak between 0.5 and 5 eV, but rises to 33 μm² per μm³ by 5 eV. The sphere's plasmon needs ε₁ near −3.5 and a small ε₂.", "From 2.40 eV to 2.74 eV, ε₁ is negative for one polarisation and positive for another, and that is the widest of several such stretches. But to count as hyperbolic it has to be larger in size than ε₂ in both, and no such range is 0.05 eV wide. Within that stretch it comes nearest at 2.60 eV, where ε is −1.3 + 14i at 24° from c and 1.4 + 16i at 10° from a."]}, "run_times": {"this_property": ["r²SCAN single point with independent-particle optics (11 atoms, 360 k-points, 180-point k-mesh for the optics, 176 bands, k·p interpolation between the k-points): 76 s on 16 vCPUs (AMD EPYC)."]}}